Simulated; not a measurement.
{"formula": "Y3Rh4Zn", "space_group": "P4/mmm", "property": "plasma frequency and Fermi velocity", "method": {"name": "r²SCAN", "program": "The DFT code and BoltzTraP2 26.3.1", "known_error": "In our tests on 28 metals, its plasma frequencies missed the measured ones by 13% in the median and were mostly too high, most of all in the magnets Fe and FeSn, at 1.7 and 2.6 times the measured."}, "notes": ["BoltzTraP2 interpolated the bands from 2240 irreducible k-points. The sums over the Fermi surface are at 300 K, without spin–orbit coupling. The plasma frequency is Drude's, unscreened. All electrons are taken to have one mean free path λ, which isn't calculated. Correlations that make electrons heavier are left out."], "values": {"plasma_frequency_eV": 4.51, "rms_fermi_velocity_1e5_m_per_s": 6.6, "resistivity_times_mean_free_path_1e-16_ohm_m2": 16.7, "lowest_plasma_frequency_eV": 4.43, "highest_plasma_frequency_eV": 4.68, "resistivity_times_mean_free_path_along_best_axis_1e-16_ohm_m2": 16.0, "resistivity_times_mean_free_path_along_worst_axis_1e-16_ohm_m2": 17.1}, "structure": {"cell": {"a": 3.339, "c": 13.055}, "sites": [["Y", "1a", 0, 0, 0], ["Y", "2g", 0, 0, 0.2673], ["Rh", "2h", 0.5, 0.5, 0.1322], ["Rh", "2h", 0.5, 0.5, 0.3964], ["Zn", "1b", 0, 0, 0.5]], "relaxed_in": "r²SCAN", "starting_structure": "a calculated one from the Alexandria database"}, "ground_state": {"method": "r²SCAN", "program": "dft", "energy_above_hull_meV_per_atom": 55, "magnetic_order": "none"}, "notes_on_the_results": {"notes": ["The plasma frequency is 4.43 eV in the ab plane and 4.68 along c, with a root mean square of 4.51. On their own k-mesh, these sums have 0.33 states per eV and atom at the Fermi level.", "The resistivity times λ is 17.1 × 10⁻¹⁶ Ω m² in the ab plane and 16.0 along c, with a harmonic mean of 16.7."]}, "run_times": {"this_property": ["r²SCAN single point with band energies, 2 runs (8 atoms, 288 k-points): 24 s (bands at 63 k-points) and 35 s (bands at 156 k-points) on 4 vCPUs (Intel Xeon).", "r²SCAN single point with band energies, 8 runs (8 atoms, 288 k-points): from 11 s (bands at 1,120 k-points) to 44 s (bands at 320 k-points) on 16 vCPUs, summing to 2.5 min.", "BoltzTraP2, band interpolation and Boltzmann transport, 5 runs (8 atoms): from 9 s (7 bands, 63 irreducible k-points) to 46 s (8 bands, 2,240 irreducible k-points) on 4 vCPUs (AMD EPYC), summing to 99 s.", "Together these used 51 vCPU-minutes."]}}